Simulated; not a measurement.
{"formula": "C4H7ClN2Na2O4S", "space_group": "Imma", "property": "Seebeck coefficient against doping and temperature", "of": {"carriers": "electrons"}, "method": {"name": "Boltzmann equation at a constant relaxation time, on r²SCAN's bands with spin–orbit coupling and without rVV10", "program": "The DFT code and BoltzTraP2 26.3.1", "known_error": "In our only tests with gaps over 1 eV in r²SCAN, on three oxides and TiCoSb, whose gaps reach 2.2 eV, it fell short of all 14 measured coefficients, typically by a third. Our checks add no k-points between the lines that a note describes, so a value can occasionally be off by several times what they show, above all where many bands cross near an edge, as in a supercell."}, "notes": ["Each mass is that of one parabolic band with as many electrons and the same conductivity or Seebeck coefficient.", "While one sign of carrier conducts, the coefficient depends on how the relaxation time changes with energy, and not on its length. The second set of values has scattering in proportion to the density of states, which in doped crystals missed measurements by more, nearly always falling short, and sometimes had the wrong sign.", "The highest power factor is sought among the dopings of 10¹⁷ to 10²¹ per cm³ that give the coefficient the carriers' own sign, and leave the Fermi level within 0.5 eV of the gap.", "Doping only moves the Fermi level in the static crystal's bands, which is crude at 10²¹ per cm³. Phonon drag and polarons are left out, and whether the crystal can be so doped or so heated isn't calculated.", "The remaining notes are on the crystal's structure and ground state.", "The gap in r²SCAN+rVV10 is typically 20 to 30% too narrow, by our tests."], "caution": "Some of these results are doubtful; see the notes after them.", "structure": {"cell": {"a": 6.419, "b": 16.696, "c": 8.745}, "sites": [["Na", "8g", 0.25, 0.0061, 0.25], ["C", "4e", 0, 0.25, 0.0371], ["C", "4e", 0, 0.25, 0.3585], ["C", "8h", 0, 0.1773, 0.279], ["O", "8h", 0, 0.0812, 0.6475], ["O", "8h", 0, 0.1078, 0.3363], ["N", "8h", 0, 0.1816, 0.1198], ["H", "4e", 0, 0.25, 0.4821], ["H", "8h", 0, 0.0964, 0.539], ["H", "8h", 0, 0.1307, 0.7064], ["H", "8h", 0, 0.1284, 0.0616], ["S", "4e", 0, 0.25, 0.8459], ["Cl", "4a", 0, 0, 0]], "relaxed_in": "r²SCAN+rVV10", "starting_structure": "a measured one from the Crystallography Open Database"}, "values": {"net_doping_per_cm3": [1e+18, 1e+19, 1e+20, 1e+21], "seebeck_coefficient_microvolt_per_K": {"300 K": [-626, -428, -230, -59], "600 K": [-686, -487, -289, -96], "900 K": [-716, -517, -319, -119]}, "seebeck_coefficient_with_scattering_by_density_of_states_microvolt_per_K": {"300 K": [-618, -420, -221, -44], "600 K": [-670, -472, -273, -77], "900 K": [-700, -502, -303, -106]}, "seebeck_coefficient_by_axis_microvolt_per_K": {"a": {"300 K": [-632, -434, -236, -75], "600 K": [-704, -506, -308, -123], "900 K": [-741, -543, -345, -150]}, "b": {"300 K": [-556, -358, -161, null], "600 K": [-704, -507, -322, null], "900 K": [null, null, null, null]}, "c": {"300 K": [-624, -426, -227, -50], "600 K": [-677, -478, -279, -79], "900 K": [-700, -502, -303, -97]}}, "conductivity_over_relaxation_time_1e18_per_ohm_m_s": {"300 K": [0.012, 0.12, 1.2, 11], "600 K": [0.011, 0.11, 1.1, 9.6], "900 K": [0.0097, 0.097, 0.96, 8.2]}, "conductivity_over_relaxation_time_by_axis_1e18_per_ohm_m_s": {"a": {"300 K": [0.011, 0.11, 1.1, 11], "600 K": [0.011, 0.11, 1.1, 11], "900 K": [0.011, 0.11, 1.1, 10]}, "b": {"300 K": [9.5e-06, 9.3e-05, 0.00078, 0.0023], "600 K": [5.8e-06, 5.7e-05, 0.00054, null], "900 K": [null, null, null, null]}, "c": {"300 K": [0.026, 0.26, 2.6, 21], "600 K": [0.022, 0.22, 2.2, 18], "900 K": [0.018, 0.18, 1.8, 14]}}, "fermi_level_above_the_conduction_band_bottom_eV": {"300 K": [-0.14, -0.08, -0.01, 0.12], "600 K": [-0.31, -0.19, -0.07, 0.1], "900 K": [-0.51, -0.33, -0.15, 0.08]}, "conductivity_mass_in_electron_masses": {"300 K": [2.3, 2.3, 2.3, 2.7], "600 K": [2.5, 2.5, 2.6, 2.9], "900 K": [2.9, 2.9, 3.0, 3.4]}, "seebeck_mass_in_electron_masses": {"300 K": [2.8, 2.8, 2.7, 2.0], "600 K": [2.2, 2.2, 2.2, 1.7], "900 K": [1.9, 1.9, 1.8, 1.5]}, "highest_power_factor_over_relaxation_time_1e10_W_per_m_K2_s": {"300 K": 7.1, "600 K": 12, "900 K": 14}, "doping_at_that_power_factor_per_cm3": {"300 K": 2e+20, "600 K": 4e+20, "900 K": 4e+20}, "seebeck_coefficient_at_that_power_factor_microvolt_per_K": {"300 K": -172, "600 K": -178, "900 K": -189}, "gap_of_these_bands_eV": 3.15}, "ground_state": {"method": "r²SCAN+rVV10", "program": "dft", "energy_above_hull_meV_per_atom": 73, "magnetic_order": "none"}, "notes_on_the_results": {"notes": ["The bands have a gap of 3.15 eV, against a gap of 3.15 eV without spin–orbit coupling.", "Within 0.3 eV of their bottom, the conduction bands have minima at the zone-boundary point k = (0, 1, 0) (one valley) and at the zone-boundary point k = (0.5, 0.5, 0.5) (one valley, 0.27 eV higher). Here k is in the reciprocal axes of the conventional cell. Valleys with a barrier of under 15 meV between them count as one. Where two bands cross, the interpolation can make the crossing look like a valley.", "The sums count the calculated bands' states within 1.2 eV of the band edges, with BoltzTraP2's limit on the Fermi function's argument (fd._FD_XMAX) set to 60. For the second set, our script finds the mean squared velocity at each energy in bins of 0.005 meV, on up to eight randomly shifted k-meshes.", "BoltzTraP2 interpolated the bands from 164 k-points that symmetry leaves distinct, and misses further points near the edges by about 1 meV. The crystal's lattice planes lie up to 8.3 Å apart, so each k-point near a band edge was put on a line of 16 across the zone, at right angles to those planes. As a check, the sums were repeated with lines of half as many, and with a Fourier series that is smoother from one line to the next, each time with other random shifts. That changes the given tables of Seebeck coefficients and conductivities by 5% or less, with a coefficient's size taken as at least 86 μV/K and at most 500. Any that it changes by over 5%, or doesn't give, is null, as is an axis's coefficient wherever its conductivity is. So is any mass or power factor that rests on one, or itself changes by over 10%, or whose best doping isn't settled.", "The values without an axis are for grains of all orientations side by side. It can conduct under 5% as well along b as it does at best, so the coefficient there is of little use."]}, "run_times": {"this_property": ["r²SCAN single point (42 atoms, 24 k-points): 13 s on 4 vCPUs (AMD EPYC).", "r²SCAN single point (42 atoms, 96 k-points): 10 s on 16 vCPUs (AMD EPYC).", "r²SCAN single point with band energies (42 atoms, 24 k-points, bands at 46 k-points): 16 s on 16 vCPUs (AMD EPYC).", "r²SCAN single point with band energies (42 atoms, 24 k-points, bands at 4 k-points): 13 s on 4 vCPUs (AMD EPYC).", "r²SCAN+SOC single point with band energies, 2 runs (42 atoms, 24 k-points): 40 s (bands at 22 k-points) and 80 s (bands at 80 k-points) on 16 vCPUs.", "r²SCAN+SOC single point with band energies (42 atoms, 24 k-points, bands at 96 k-points): 2.4 min on 16 vCPUs (Intel Xeon).", "BoltzTraP2, band interpolation and Boltzmann transport, 3 runs (42 atoms, 9 bands): from 9 s (164 irreducible k-points) to 10 s (86 irreducible k-points) on 4 vCPUs (AMD EPYC), summing to 28 s.", "BoltzTraP2, band interpolation and search for valleys (42 atoms, 9 bands, 74 irreducible k-points): 2 s on 4 vCPUs (AMD EPYC).", "Together these used 81 vCPU-minutes."]}}